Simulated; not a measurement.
{"formula": "TlAcSnCl6", "space_group": "P4_2nm", "property": "electric field gradients and quadrupole couplings", "method": {"name": "r²SCAN+rVV10", "program": "dft", "known_error": "In our tests on 74 crystals, 83 quadrupole couplings of various elements lay typically 10% from the measured ones, and within 25% four times in five, though small ones can be far off."}, "notes": ["The gradients are for atoms at rest. Vzz is the tensor's principal value of largest size. A coupling is the size of eQVzz/h, for the isotope's tabulated quadrupole moment Q (Stone, IAEA, INDC(NDS)-0833, 2021). A site's number counts its element's sites in the structure's order.", "Spin–orbit coupling is left out, which can move the gradients at and beside Tl and Sn. In our tests it moved some heavy elements' by next to nothing, and Bi's in Bi₂Se₃ by over half.", "We haven't compared a gradient at Tl and Ac with measurement, so the known error doesn't cover it.", "The remaining notes are on the crystal's structure and ground state.", "Without spin–orbit coupling, the gap in r²SCAN+rVV10 of a halide of Tl or Pb is typically about 10% too narrow.", "With spin–orbit coupling a gap in r²SCAN+rVV10 is usually too narrow, so it needn't be nearer the real one than the gap without."], "caution": "Some of these results are doubtful; see the notes after them.", "values": {"sites": {"Tl": {"Vzz_1e21_V_per_m2": 4.07, "asymmetry": 0.02}, "Ac": {"Vzz_1e21_V_per_m2": 11.2, "asymmetry": 0.64}, "Sn": {"Vzz_1e21_V_per_m2": -1.71, "asymmetry": 0.61}, "Cl1": {"Vzz_1e21_V_per_m2": 5.08, "asymmetry": 0.85, "Vzz_axis": "towards a neighbouring Sn", "isotope": "35Cl", "quadrupole_coupling_size_MHz": 10.0, "highest_NQR_line_MHz": 5.59}, "Cl2": {"Vzz_1e21_V_per_m2": 6.38, "asymmetry": 0.72, "Vzz_axis": "towards a neighbouring Sn", "isotope": "35Cl", "quadrupole_coupling_size_MHz": 12.6, "highest_NQR_line_MHz": 6.82}, "Cl3": {"Vzz_1e21_V_per_m2": 5.49, "asymmetry": 0.78, "Vzz_axis": "at 12° to its shortest bond (to Sn)", "isotope": "35Cl", "quadrupole_coupling_size_MHz": 10.8, "highest_NQR_line_MHz": 5.95}}}, "structure": {"cell": {"a": 6.867, "c": 13.483}, "sites": [["Tl", "2a", 0, 0, 0], ["Ac", "2a", 0, 0, 0.333], ["Sn", "2a", 0, 0, 0.6663], ["Cl", "4c", 0.1822, 0.1822, 0.5034], ["Cl", "4c", 0.2087, 0.2087, 0.1802], ["Cl", "4c", 0.2044, 0.2044, 0.819]], "relaxed_in": "r²SCAN+rVV10", "starting_structure": "a calculated one from the Alexandria database"}, "ground_state": {"method": "r²SCAN+rVV10", "program": "dft", "energy_above_hull_meV_per_atom": 139, "magnetic_order": "none"}, "notes_on_the_results": {"notes": ["By Löwdin's projections, Cl1's p orbital along the axis of Vzz holds 1.74 electrons, and the two across it 1.84 each on average; Cl2's p orbital along the axis of Vzz holds 1.72 electrons, and the two across it 1.85 each on average; Cl3's p orbital along the axis of Vzz holds 1.74 electrons, and the two across it 1.85 each on average. These counts move charge from anions to cations, so they compare only between sites with like neighbours, and to about 0.03 electron. In our tests an imbalance of under 0.2 electron followed the gradient poorly.", "Where the asymmetry is near 1, Vzz's sign and axis say little."]}, "run_times": {"this_property": ["r²SCAN+rVV10 single point with electric field gradients (18 atoms, 64 k-points): 1.9 min on 4 vCPUs (Intel Xeon).", "r²SCAN+rVV10 single point (18 atoms, 64 k-points): 2.2 min on 4 vCPUs (Intel Xeon).", "Together these used 17 vCPU-minutes."]}}